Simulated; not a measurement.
{"formula": "Sr2V2OF10", "space_group": "Cmce", "property": "orbital make-up of the electronic states", "method": {"name": "r²SCAN+U (U = 1 eV on V), with Löwdin's projections of the states", "program": "our DFT code", "known_error": "In our tests on eleven compounds of Cr to Ni, VASP's U, which acts on other orbitals than our DFT code's, gave the d states 1 to 9 points more of the valence edge, in one made the lowest empty state another band's, and moved the d states' centre up by up to 0.4 eV and the anion's p down by up to 0.6 in the five where those were compared, while another choice of orbitals often changes a share by 10 to 60% of itself."}, "notes": ["Our DFT code projects the states on free atoms' orbitals, made orthogonal by Löwdin's method, and our own script averages over energy, so counts and shares are approximate.", "A shell's centre is the mean energy of the middle 80% of its filled states, over all its element's atoms, and its marks are the means around their 10% and 90% points. Its count includes its share of the bonds, so a formally empty shell has one too.", "What a shell has below the lowest energy that is counted, as in the 2s bands of N, O and F, is left out, so its count can be short.", "Energies are from the Fermi level, and states are counted down to −12 eV. A shell may have gaps between its marks, so its centre is a mean and needn't be a level. Weight in a distant band can pull a mark far out, and the centre too.", "The U lowers the filled states of the shell that it acts on and raises the empty ones, so these figures depend on its size.", "Densities of states are of both spins, and are converged to about 5%, except beside narrow peaks and in dips. Those at the Fermi level are averaged over about 0.1 eV, so beside a steep edge they take in its tail.", "The rest of the states lies in shells that aren't named, such as most elements' outer s, or in no orbital, as between the atoms. Most metals' empty p shells aren't projected on, so their neighbours' counts and shares take in part of that weight.", "The empty d shell of Sr is projected on for the shares, and not for the counts.", "The d shell of Sr is wide enough to take in part of the neighbours' states, so its weight at the Fermi level can be too high.", "The remaining notes are on the crystal's structure and ground state.", "r²SCAN+U can choose the wrong magnetic order, or give one to a crystal that really has none.", "A U can give moments to a compound with one d electron that really has none, as it does the metal SrVO₃, and VO₂, whose ions really pair."], "caution": "The crystal's structure or ground state is in some doubt; see the notes after the results.", "values": {"filled_shells": {"V 3d": {"electrons_per_atom": 2.8, "centre_eV": -4.2, "lower_mark_eV": -6.5, "upper_mark_eV": -0.2}, "O 2p": {"electrons_per_atom": 4.4, "centre_eV": -3.7, "lower_mark_eV": -5.4, "upper_mark_eV": -3.2}, "F 2p": {"electrons_per_atom": 5.6, "centre_eV": -4.94, "lower_mark_eV": -6.4, "upper_mark_eV": -3.7}}, "states_at_the_fermi_level_per_eV_per_atom": 0.42, "mean_states_per_eV_per_atom_in_ranges_from_the_fermi_level": {"−1.5 to 0 eV": 0.088, "−0.3 to 0 eV": 0.22, "0 to 0.3 eV": 0.23, "0 to 1.5 eV": 0.09}, "shares_at_the_fermi_level_percent": {"V 3d": 82, "F 2p": 16, "Sr 4d": 1, "the rest": 1}, "states_at_the_fermi_level_per_eV_per_atom_of_its_element": {"Sr 4d": 0.021, "V 3d": 2.59, "O 2p": 0.001, "F 2p": 0.1}}, "structure": {"cell": {"a": 7.734, "b": 19.839, "c": 10.673}, "sites": [["Sr", "8e", 0.25, 0.217, 0.25], ["Sr", "8f", 0, 0.1187, 0.5423], ["V", "8e", 0.25, 0.0308, 0.25], ["V", "8f", 0, 0.1714, 0.9315], ["O", "8f", 0, 0.0936, 0.9472], ["F", "8f", 0, 0.0331, 0.2061], ["F", "8f", 0, 0.1799, 0.7532], ["F", "8f", 0, 0.1997, 0.1021], ["F", "8f", 0, 0.2173, 0.3933], ["F", "16g", 0.1929, 0.0324, 0.6313], ["F", "16g", 0.2031, 0.1033, 0.3624], ["F", "16g", 0.2376, 0.19, 0.9208]], "relaxed_in": "r²SCAN+U (U = 1 eV on V)", "starting_structure": "a calculated one from the Materials Project"}, "ground_state": {"method": "r²SCAN+U", "program": "our DFT code", "energy_above_hull_meV_per_atom": 8, "magnetic_order": "ferromagnetic", "kind_of_order_is_decided_in_this_method": false}, "notes_on_the_results": {"notes": ["Within 1.5 eV of the Fermi level the density of states, per eV and atom and averaged over about 0.1 eV, is highest (0.42) at the Fermi level. It stays above half of that from −0.13 to +0.13 eV. Unaveraged, it is under 0.002, as in a gap or a very light band, from about −3.12 to −0.87 eV.", "The remaining notes are on the crystal's structure and ground state.", "The magnetic order is undecided, since the lowest states are too close to rank with confidence.", "The electrons with a U may settle in several states, and this is the lowest that a search found in this cell.", "The ground state's Fermi level lies about 0.8 eV above a gap of about 2.3 eV, with 8 electrons between them for every 60 atoms, and about 0.2 eV below a gap of about 1.0 eV, with 4 holes between them for every 60 atoms.", "The crystal comes out as a metal with its U, which suits insulators: a U favours moments, and an order of charges or orbitals that would open a gap can be missed."]}, "run_times": {"this_property": ["Our DFT code, r²SCAN+U single point with density of states, 2 runs (60 atoms, 100 k-points, 486-point k-mesh for the density of states, spin-polarised): 12 min each on 16 vCPUs (AMD EPYC).", "Of these, the runs added for the analysis of the shells (methods run: r²SCAN+U) used 3.3 vCPU-hours.", "Of these, the runs added for the analysis of the Fermi level (methods run: r²SCAN+U) used 3.2 vCPU-hours.", "A calculation may also rest on runs that weren't added for it."]}}